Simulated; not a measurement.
{"formula": "Cs4Y3NpTe8", "space_group": "R-3m", "property": "refractive index and optical absorption", "method": {"name": "r²SCAN+rVV10 by independent particles, moved to HSE06's gap, without excitons, local fields, phonons or spin–orbit coupling", "program": "dft", "known_error": "We have no test on magnets, and in our tests on 54 other crystals with direct gaps over 1.2 eV, it missed the refractive index measured below the gap by 3% on average."}, "notes": ["In a magnet one shift for all transitions is crude, and those within an ion's own shell, which colour many such crystals, are missing. Its magnetic order, with its orbitals, has less symmetry than the given structure, and so adds to any difference between polarisations. Domains, or warmth, would average that part out. With Np, spin–orbit coupling could lower the edge by anything from almost nothing to about 1.2 eV, and no value from this spectrum is corrected for that. If p, d or f levels of Np and Te form a band edge, spin–orbit coupling mixes them, which can brighten a weak or forbidden transition, though not one that parity forbids, and can shrink the spread between polarisations. r²SCAN+rVV10 misplaces the f levels of Np, so the transitions from or to them are unreliable.", "Spin–orbit coupling, which is left out, splits a partly filled f shell, and may change the gap and this spectrum markedly.", "The onsets share the error of HSE06's gap. We have no test on such magnets, and in our tests on four magnetic dioxides of actinides HSE06 missed the measured gap by 0.3 eV on average.", "The remaining notes are on the crystal's structure and ground state.", "A partly filled 5f shell has several states in r²SCAN, and a calculation can end in one that is up to 0.1 eV per atom above the lowest, with another gap and another ranking of the magnetic orders.", "The ground state's moments on neptunium are the spins alone, without the orbital moments that spin–orbit coupling brings. The real moments on neptunium, and their order, may be quite different, or they may vanish.", "The ground state's two gaps alone don't show whether spin–orbit coupling has inverted the bands.", "With moments on an open 5f shell, the gap in r²SCAN+rVV10 was typically one to two thirds of HSE06's in our tests, both without spin–orbit coupling, which may narrow them.", "With spin–orbit coupling a gap in r²SCAN+rVV10 is usually too narrow, unless the bands are inverted, so it needn't be nearer the real one than the gap without.", "r²SCAN+rVV10 can choose the wrong magnetic order, or give one to a crystal that really has none."], "caution": "Some of these results are doubtful; see the notes after them.", "structure": {"cell": {"a": 9.103, "c": 26.387}, "sites": [["Cs", "3a", 0, 0, 0], ["Cs", "9e", 0.5, 0, 0], ["Y", "9d", 0.5, 0, 0.5], ["Np", "3b", 0, 0, 0.5], ["Te", "6c", 0, 0, 0.2304], ["Te", "18h", 0.1643, 0.8357, 0.1025]], "relaxed_in": "r²SCAN+rVV10", "starting_structure": "a calculated one from the Alexandria database"}, "values": {"refractive_index_at_long_wavelengths": 2.44, "electronic_permittivity": 5.94, "refractive_index_at_589_nm": 2.74, "refractive_index_at_589_nm_by_polarisation": {"across c": 2.83, "along c": 2.56}, "birefringence_at_long_wavelengths": 0.159, "birefringence_at_589_nm": 0.328, "abbe_number": null, "onset_of_direct_absorption_at_1_per_μm_eV": 1.89, "onset_above_band_gap_eV": 0.29, "onset_of_direct_absorption_at_10_per_μm_eV": 3.13, "direct_absorption_at_589_nm_per_μm": 2.6, "efficiency_of_an_ideal_solar_cell_0.5_μm_thick_by_direct_absorption_percent": 22.0}, "ground_state": {"method": "r²SCAN+rVV10", "program": "dft", "energy_above_hull_meV_per_atom": 0, "magnetic_order": "ferromagnetic", "kind_of_order_is_decided_in_this_method": false}, "notes_on_the_results": {"notes": ["Every transition is moved up by 0.65 eV, which makes the least direct gap 1.60 eV, as in HSE06. That is also its band gap. The calculated cell is nearly 4 copies of a smaller one, whose bands it folds together, so the least direct gap here may be an indirect gap of that smaller cell.", "The transition across r²SCAN+rVV10's least direct gap, at Γ in this cell's folded zone, is weak: its Kane energy 2|p|²/m is 0.21 eV, as a mean over polarisations (0.30 across c and 0.01 along c). That is summed over the 3 transitions within about 0.03 eV of the lowest. The first transition at that point whose mean Kane energy is 1 eV or more lies 1.45 eV higher.", "Some polarisation reaches 1 per μm at 1.77 eV, and at 2.14 eV all of them do, a spread of 0.37 eV. By axis, it is first reached at 1.84 eV across c and 2.14 eV along c.", "Up to 9 eV, the mean ε₂, smoothed by 0.1 eV, has peaks of 8.0 at 3.6 eV and 7.6 at 5.5 eV.", "Light of 589 nm lies above the direct gap, so the index there is the real part of a complex one, which we haven't tested and which can change fast with the wavelength. The mean index rises by 0.0942 from 656 to 486 nm, for an Abbe number of 18.5, which doesn't count, since the crystal absorbs at or near those wavelengths.", "Sunlight (AM1.5G) offers 25.6 mA/cm² above the band gap of 1.60 eV, of which a film 500 nm thick on a mirror, with no reflection at its front, absorbs 18.6. With only the radiative loss of a perfect absorber with that gap, a film's efficiency would be 22.0%.", "The order of its spins splits polarisations that the given structure makes alike, so the spread of the onsets is unsure, and the birefringence may owe something to that order.", "The remaining notes are on the crystal's structure and ground state.", "The magnetic order is undecided, since the orders that were compared may have ended in different structures or states.", "Its orbitals stay ordered only under a strain of 1.5%, more than they cause, so that was kept, and its energy is a little above its minimum.", "A distortion to a lower symmetry strains the crystal by up to 1.1%, which is averaged out in the structure that is given."]}, "run_times": {"this_property": ["HSE06 single point with band energies, 2 runs (16 atoms, 16 k-points, bands at 3 k-points, spin-polarised): 11 to 16 min each on 32 vCPUs (Intel Xeon).", "PBEsol+U single point, 2 runs (16 atoms, 6 k-points, spin-polarised): 41 s to 9.1 min each on 4 vCPUs (Intel Xeon).", "PBEsol+U search for the lowest filling of the orbitals (16 atoms, 6 k-points, spin-polarised, light settings): 97 s on 4 vCPUs (Intel Xeon).", "r²SCAN+rVV10 single point with independent-particle optics, 2 runs (16 atoms, 64 k-points, spin-polarised): 14 min (1 k-point for the optics, 56 empty bands) and 47 min (133 empty bands, k·p interpolation between the k-points) on 16 vCPUs (Intel Xeon).", "Together these used 32 vCPU-hours."]}}